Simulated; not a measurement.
{"material": "Pb(111) on TaN-ended Ta₂N(11−21) (ε-Fe₂N structure)", "family": "metal films on conducting carbides and nitrides", "design": {"metal": "Pb(111)", "substrate": "Ta2N(11-21):TaN"}, "interface": "Pb(111) on TaN-ended Ta₂N(11−21) (ε-Fe₂N structure)", "metal_structure": "fcc", "model": "A clean film on a clean face, at 0 K. It is strained to a common cell with at least six of its atoms to a layer, and never to a smaller one or a multiple of that, even where the two lattices match, so it usually meets the face at many different sites. The work of adhesion is the work to part them, or twice the metal's surface energy if that is less. The contact angle follows from it by the Young–Dupré equation.", "method": "r²SCAN+rVV10 with PAW at 450 eV, in the DFT code. The learned potential PET-MAD searched for the face's reconstruction and the film's placing, and DFT relaxed the lowest that it found, with the ceramic's lower half held and the film's outer layers rigid. There is no dipole correction. Each material's crystal and surface energy, and an insulator's band edges, were calculated once beforehand, and aren't among this design's timed runs.", "check_against_measurements": {"summary": "The work of adhesion was compared with published wetting, mostly read at second hand (Samsonov 1980, Xiao 1996, Nicholas 1998, Frage 2002, and others). Nearly all is of liquid drops, whose works were divided by 0.78, the median ratio of the liquids' measured tensions to the calculated surface energies. Only six pairs on these crystals were scored, too few for a verdict. Changes between Ag, Cu, Co and Ni on TiN were 0.89 J/m² off, against 1.68 for predicting none. The one change of substrate was 2.7 J/m² off, against a single doubtful angle for Co on ZrN, so the least change is supported only for a change of metal. On TiN and TiC, Ag, Cu, Co and Sn came out 0.5 to 1.2 J/m² too high. Pairs that reacted in the laboratory or were disputed were left out, though some are allowed here, such as Co on TiC. The angle was not scored, and the height is unchecked. Those six are all on the rock salt structure. Two that were found later, Cu on Mo₂C and Ag on Ti₂SnC, were missed by 0.1 and 0.2 J/m². The second was calculated to wet fully, so its value is just twice silver's surface energy. The other structures are unchecked, as are films of Sb, Bi and compounds.", "properties": {"work of adhesion": {"bar": "missed, with an error in a change of 1.30 J/m² where at most 0.45 was allowed, on 4 independent changes where 8 were needed", "least_change_taken_as_resolved": "1.5 J/m²"}}}, "warnings": ["This face's ending names its highest atoms, or an ionic crystal's highest cation, which needn't make up its whole outer plane.", "To fit the cell, the film is strained by over 7% in one direction, far more than a thick film would hold. The work to part is that strained film's, while the metal's surface energy, which sets the contact angle and caps the work of adhesion, is the unstrained one."], "work_of_adhesion_J_per_m2": 0.93, "work_to_part_J_per_m2": 1.88, "work_to_part_before_sides_relax_J_per_m2": 2.34, "work_to_part_by_PET_MAD_J_per_m2": 1.74, "given_back_as_sides_relax_J_per_m2": {"film": 0.26, "ceramic": 0.19}, "contact_angle_degrees": 0, "metal_surface_energy_J_per_m2": 0.47, "ceramic_surface_energy_mean_of_both_faces_J_per_m2": 2.89, "first_layer_above_highest_ceramic_atom_angstrom": 2.4, "first_layer_to_nearest_ceramic_atom": {"Pb–Ta": {"least_angstrom": 2.92, "mean_angstrom": 3.1, "film_atoms": 10, "film_atoms_near_the_least": 8, "near_means_within_angstrom": 0.35}, "Pb–N": {"least_angstrom": 2.89, "mean_angstrom": 3.4, "film_atoms": 10, "film_atoms_near_the_least": 3, "near_means_within_angstrom": 0.35}}, "in_the_top_angstrom_of_a_cell_of_the_bare_face": "2 N and 6 Ta", "area_angstrom2": 102.1, "film_principal_strains": [0.0416, -0.0775], "angle_as_laid_between_film_shortest_in_plane_bond_and_face_shortest_repeat_degrees": 0.0, "k_mesh": [4, 2, 1], "crystals": ["Ta₂N is indexed in P-31m, with a = 5.279 Å, c = 4.921 Å, as DFT relaxed it. It started from the Materials Project's entry mp-1079438, which PET-MAD relaxed first."], "structure_relaxed_by_PET_MAD": {"cell_angstrom": [[7.217, 0.0, 0.0], [-2.849, 14.149, 0.0], [0.0, 0.0, 30.714]], "elements": ["Ta", "Ta", "Ta", "Ta", "Ta", "Ta", "N", "N", "Ta", "Ta", "Ta", "Ta", "Ta", "Ta", "N", "N", "N", "N", "Ta", "Ta", "Ta", "Ta", "Ta", "Ta", "N", "N", "Ta", "Ta", "Ta", "Ta", "Ta", "Ta", "N", "N", "N", "N", "Ta", "Ta", "Ta", "Ta", "Ta", "Ta", "N", "N", "Ta", "Ta", "Ta", "Ta", "Ta", "Ta", "N", "N", "N", "N", "Ta", "Ta", "Ta", "Ta", "Ta", "Ta", "N", "N", "Ta", "Ta", "Ta", "Ta", "Ta", "Ta", "N", "N", "N", "N", "Pb", "Pb", "Pb", "Pb", "Pb", "Pb", "Pb", "Pb", "Pb", "Pb", "Pb", "Pb", "Pb", "Pb", "Pb", "Pb", "Pb", "Pb", "Pb", "Pb", "Pb", "Pb", "Pb", "Pb", "Pb", "Pb", "Pb", "Pb", "Pb", "Pb", "Pb", "Pb", "Pb", "Pb", "Pb", "Pb", "Pb", "Pb", "Pb", "Pb"], "positions_angstrom": [[2.264, 10.048, 13.622], [3.666, 3.008, 13.547], [0.241, 7.61, 13.556], [1.606, 0.515, 13.566], [4.105, 12.367, 13.495], [5.525, 5.321, 13.542], [-1.004, 12.588, 13.401], [0.402, 5.516, 13.402], [-0.777, 10.499, 13.153], [0.612, 3.409, 13.186], [1.117, 12.807, 13.331], [2.55, 5.676, 13.25], [4.56, 8.123, 13.295], [5.956, 1.024, 13.269], [4.351, 10.272, 13.421], [5.737, 3.199, 13.407], [0.758, 9.273, 12.314], [2.137, 2.173, 12.321], [-1.116, 12.728, 11.254], [0.293, 5.659, 11.258], [4.158, 10.369, 11.218], [5.578, 3.296, 11.211], [2.252, 8.017, 11.32], [3.659, 0.935, 11.326], [4.365, 8.238, 11.161], [5.772, 1.164, 11.148], [3.144, 13.196, 10.926], [4.563, 6.126, 10.934], [-0.738, 8.481, 10.925], [0.672, 1.402, 10.918], [1.217, 10.836, 10.898], [2.61, 3.749, 10.894], [0.776, 7.278, 9.934], [2.194, 0.204, 9.932], [4.612, 11.972, 9.901], [6.03, 4.9, 9.902], [4.183, 8.392, 8.951], [5.608, 1.317, 8.951], [0.828, 13.107, 8.95], [2.253, 6.033, 8.95], [-1.102, 10.75, 8.95], [0.323, 3.676, 8.95], [1.012, 10.988, 8.749], [2.437, 3.913, 8.749], [1.205, 8.873, 8.577], [2.63, 1.798, 8.577], [3.141, 11.264, 8.512], [4.566, 4.19, 8.512], [-2.169, 13.609, 8.568], [-0.744, 6.535, 8.568], [4.808, 9.898, 5.509], [6.233, 2.823, 5.509], [2.747, 7.588, 7.636], [4.171, 0.513, 7.636], [0.828, 11.184, 6.603], [2.252, 4.109, 6.603], [-1.09, 8.774, 6.528], [0.334, 1.699, 6.528], [2.791, 13.482, 6.634], [4.216, 6.408, 6.634], [-2.313, 13.731, 6.272], [-0.888, 6.657, 6.272], [-2.051, 11.605, 6.443], [-0.627, 4.531, 6.443], [-0.195, 13.973, 6.319], [1.23, 6.898, 6.319], [3.169, 9.295, 6.433], [4.594, 2.221, 6.433], [1.272, 12.807, 5.5], [2.696, 5.732, 5.5], [1.003, 9.068, 6.25], [2.428, 1.993, 6.25], [6.242, 18.22, 15.994], [5.859, 12.818, 16.286], [8.057, 15.207, 15.775], [2.245, 18.216, 16.373], [6.036, 7.056, 16.12], [7.638, 9.96, 16.011], [2.505, 12.527, 16.077], [4.321, 15.702, 16.083], [2.457, 7.318, 15.706], [4.305, 9.813, 16.308], [5.082, 18.523, 19.347], [5.49, 12.875, 19.462], [7.337, 15.526, 18.914], [8.535, 18.487, 19.426], [5.862, 7.112, 19.314], [7.48, 9.927, 19.31], [9.117, 12.75, 19.318], [3.545, 15.639, 19.284], [9.525, 7.21, 18.907], [3.88, 9.98, 19.509], [2.937, 17.754, 22.354], [3.355, 12.094, 22.354], [4.95, 14.924, 22.354], [6.545, 17.754, 22.354], [3.772, 6.434, 22.354], [5.368, 9.264, 22.354], [6.963, 12.094, 22.354], [8.558, 14.924, 22.354], [7.381, 6.434, 22.354], [8.976, 9.264, 22.354], [6.406, 19.64, 25.214], [6.824, 13.98, 25.214], [8.419, 16.81, 25.214], [2.798, 19.64, 25.214], [7.242, 8.321, 25.214], [8.837, 11.15, 25.214], [3.215, 13.98, 25.214], [4.811, 16.81, 25.214], [3.633, 8.321, 25.214], [5.228, 11.15, 25.214]]}, "structure_relaxed_by_DFT": {"cell_angstrom": [[7.217, 0.0, 0.0], [-2.849, 14.149, 0.0], [0.0, 0.0, 30.714]], "elements": ["Ta", "Ta", "Ta", "Ta", "Ta", "Ta", "N", "N", "Ta", "Ta", "Ta", "Ta", "Ta", "Ta", "N", "N", "N", "N", "Ta", "Ta", "Ta", "Ta", "Ta", "Ta", "N", "N", "Ta", "Ta", "Ta", "Ta", "Ta", "Ta", "N", "N", "N", "N", "Ta", "Ta", "Ta", "Ta", "Ta", "Ta", "N", "N", "Ta", "Ta", "Ta", "Ta", "Ta", "Ta", "N", "N", "N", "N", "Ta", "Ta", "Ta", "Ta", "Ta", "Ta", "N", "N", "Ta", "Ta", "Ta", "Ta", "Ta", "Ta", "N", "N", "N", "N", "Pb", "Pb", "Pb", "Pb", "Pb", "Pb", "Pb", "Pb", "Pb", "Pb", "Pb", "Pb", "Pb", "Pb", "Pb", "Pb", "Pb", "Pb", "Pb", "Pb", "Pb", "Pb", "Pb", "Pb", "Pb", "Pb", "Pb", "Pb", "Pb", "Pb", "Pb", "Pb", "Pb", "Pb", "Pb", "Pb", "Pb", "Pb", "Pb", "Pb"], "positions_angstrom": [[2.256, 10.004, 13.623], [3.656, 3.003, 13.543], [0.19, 7.59, 13.523], [1.597, 0.499, 13.544], [4.12, 12.34, 13.457], [5.523, 5.275, 13.523], [-0.986, 12.574, 13.403], [0.407, 5.494, 13.407], [-0.778, 10.492, 13.147], [0.613, 3.393, 13.199], [1.15, 12.784, 13.243], [2.561, 5.647, 13.154], [4.571, 8.11, 13.279], [5.966, 1.006, 13.26], [4.349, 10.24, 13.415], [5.739, 3.159, 13.398], [0.755, 9.248, 12.303], [2.142, 2.152, 12.31], [-1.1, 12.718, 11.242], [0.309, 5.643, 11.249], [4.158, 10.374, 11.223], [5.576, 3.305, 11.222], [2.253, 8.017, 11.311], [3.662, 0.926, 11.314], [4.365, 8.241, 11.158], [5.774, 1.169, 11.148], [3.134, 13.189, 10.896], [4.555, 6.119, 10.907], [-0.739, 8.488, 10.916], [0.669, 1.406, 10.918], [1.247, 10.829, 10.9], [2.646, 3.729, 10.888], [0.763, 7.28, 9.934], [2.182, 0.209, 9.93], [4.628, 11.987, 9.899], [6.049, 4.914, 9.898], [4.183, 8.392, 8.951], [5.608, 1.317, 8.951], [0.828, 13.107, 8.95], [2.253, 6.033, 8.95], [-1.102, 10.75, 8.95], [0.323, 3.676, 8.95], [1.012, 10.988, 8.749], [2.437, 3.913, 8.749], [1.205, 8.873, 8.577], [2.63, 1.798, 8.577], [3.141, 11.264, 8.512], [4.566, 4.19, 8.512], [-2.169, 13.609, 8.568], [-0.744, 6.535, 8.568], [4.808, 9.898, 5.509], [6.233, 2.823, 5.509], [2.747, 7.588, 7.636], [4.171, 0.513, 7.636], [0.828, 11.184, 6.603], [2.252, 4.109, 6.603], [-1.09, 8.774, 6.528], [0.334, 1.699, 6.528], [2.791, 13.482, 6.634], [4.216, 6.408, 6.634], [-2.313, 13.731, 6.272], [-0.888, 6.657, 6.272], [-2.051, 11.605, 6.443], [-0.627, 4.531, 6.443], [-0.195, 13.973, 6.319], [1.23, 6.898, 6.319], [3.169, 9.295, 6.433], [4.594, 2.221, 6.433], [1.272, 12.807, 5.5], [2.696, 5.732, 5.5], [1.003, 9.068, 6.25], [2.428, 1.993, 6.25], [6.346, 18.211, 15.995], [5.879, 12.76, 16.267], [8.17, 15.08, 15.614], [2.334, 18.114, 16.407], [6.016, 6.973, 16.05], [7.61, 9.919, 15.962], [2.546, 12.403, 16.026], [4.415, 15.67, 16.043], [2.461, 7.314, 15.55], [4.32, 9.685, 16.347], [4.934, 18.613, 19.314], [5.38, 12.962, 19.412], [7.079, 15.623, 18.566], [8.348, 18.504, 19.374], [5.672, 7.188, 19.174], [7.431, 9.947, 19.238], [8.929, 12.863, 19.303], [3.341, 15.739, 19.23], [9.425, 7.265, 18.685], [3.676, 10.054, 19.454], [2.977, 17.754, 22.2], [3.395, 12.094, 22.2], [4.99, 14.924, 22.2], [6.585, 17.754, 22.2], [3.813, 6.435, 22.2], [5.408, 9.264, 22.2], [7.003, 12.094, 22.2], [8.598, 14.924, 22.2], [7.421, 6.435, 22.2], [9.016, 9.264, 22.2], [6.446, 19.641, 25.06], [6.864, 13.981, 25.06], [8.459, 16.811, 25.06], [2.838, 19.641, 25.06], [7.282, 8.321, 25.06], [8.877, 11.151, 25.06], [3.256, 13.981, 25.06], [4.851, 16.811, 25.06], [3.674, 8.321, 25.06], [5.269, 11.151, 25.06]]}, "work_of_adhesion_is_capped": "The calculated work to part is larger than the metal's own work of cohesion, so the work of adhesion is the latter. The work to part is the interface's, and a margin of under about 0.1 J/m² doesn't settle which would break first.", "notes_on_the_results": {"warnings": ["Relaxed from where they part, the two sides would give 1.94 J/m². The work to part is less, since a side lies lower when it's relaxed as it was first made."]}, "run_times": ["search of a film's placings with PET-MAD (112 atoms): 159 s on 16 vCPUs (AMD EPYC).", "r²SCAN+rVV10 relaxation of a slab, 5 runs (40 to 112 atoms): 62 to 589 s each on 16 vCPUs (Intel Xeon)."]}